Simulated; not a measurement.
{"formula": "Si", "space_group": "Cmcm", "property": "point defect", "of": {"defect": "Ga on Si's site", "site": ["Si", "8f", 0, 0.4287, 0.1573]}, "method": {"name": "r²SCAN supercell at one k-point, searched from several starting structures in PBEsol, corrected for its size, and set against HSE06's band edges", "program": "VASP 6.6.1, with our DFT code for the band edges and the permittivity, and pydefect 0.10.1 for the correction", "known_error": "Twenty-four acceptors' levels were 0.26 eV from measured ones on average, and mostly too deep; formation energies were 0.5 eV off for Schottky and Frenkel pairs, nearly all in halides, and a like calculation of neutral oxygen vacancies was 0.8 eV off."}, "notes": ["Only the nearest neighbours are listed, so longer bonds may be left out."], "caution": "Some of these results are doubtful; see the notes after them.", "values": {"host_band_gap_eV": 1.03, "stable_charges": [0, -1], "transition_levels": [{"charges": "0/-1", "above_valence_band_eV": 0.03, "below_conduction_band_eV": 1.0, "kind": "shallow acceptor"}], "formation_energy_with_fermi_level_at_valence_band_top_eV": {"0": 0.93, "-1": 0.96}, "formation_energy_with_fermi_level_in_mid_gap_eV": 0.45, "growth_for_these_energies": {"favours_the_defect": "most", "chemical_potentials_from_elements_at_0_K_eV": {"Ga": 0.0, "Si": 0.11}, "in_equilibrium_with": ["elemental Ga"]}}, "measured": ["Measured on Si (Fd-3m): defect level above the valence band 0.07 eV (for Ga, 298 K, acceptor).", "Measured on Si (diamond, Fd-3m): defect level above the valence band 72 meV (for Ga, acceptor, substitutional).", "Measured on Si (Fd-3m): defect level above the valence band 0.073 eV (for Ga, acceptor, optical ionization).", "Measured on Si (Fd-3m): defect level above the valence band 0.071 eV (for Ga, acceptor ionization energy).", "Measured on Si (Fd-3m): defect level above the valence band 0.0723 eV (for Ga, acceptor)."], "structure": {"cell": {"a": 3.83, "b": 10.719, "c": 12.685}, "sites": [["Si", "8f", 0, 0.0287, 0.0906], ["Si", "8f", 0, 0.2427, 0.0549], ["Si", "8f", 0, 0.4287, 0.1573]], "relaxed_in": "r²SCAN", "starting_structure": "a calculated one from the Materials Project"}, "ground_state": {"method": "r²SCAN", "program": "our DFT code", "energy_above_hull_meV_per_atom": 110, "magnetic_order": "none"}, "notes_on_the_results": {"notes": ["Charges from +1 to −1 were calculated, in a supercell of 60 atoms whose images lie 10.7 Å apart. There, at one mean-value k-point, away from Γ, VASP relaxed eight defect structures with PBEsol, and then, with r²SCAN, the best at each charge that the defect held. A relaxation stops, often at its first step in the second functional, once it is predicted to gain under 4 meV more in the first or 8 meV in the second, and that gain is counted. One that runs out of steps may have up to 50 meV left. The size correction (after Kumagai and Oba) uses a static permittivity of 10.4 to 12.9 by axis. Of three sites it is on the one that is lowest at a charge of −1, by 0.08 and 0.12 eV in PBEsol. Its other charges were started only there, and on another site its levels may differ.", "Aligned by the mean electrostatic potential, HSE06's valence-band top lies 0.24 eV below r²SCAN's, and its conduction-band bottom 0.08 eV above r²SCAN's, whose gap is 0.71 eV with the supercell's settings. Unless it is said below, a deep level stays put while those edges move, so its depth changes by that edge's shift.", "The level (0/−1) is shallow: no deeper state of its hole was found by a search that began in PBEsol, and a hydrogen-like model with a calculated band mass of 0.31 free-electron masses binds it by roughly 0.032 eV.", "At a charge of −1, it has 4 Si at 2.36 to 2.41 Å, where Si had 4 Si at 2.35 to 2.38 Å.", "This form of Si lies 0.11 eV per atom above the element's lowest. Its atoms come from and go to the crystal itself, so that is their chemical potential, in any competing compound too.", "With the Fermi level at the valence-band top, the formation energy is 1.95 eV at a charge of +1. By these runs that charge is never stable, and in a larger cell the defect may not keep it.", "With the Fermi level less than 0.07 eV below the conduction-band bottom its energy is below zero, so it would form until it had pushed the Fermi level back.", "The remaining notes are on the crystal's structure and ground state.", "Another structure of this formula, a measured one (COD 4104917) in space group Fd-3m, lies 110 meV per atom below the crystal.", "At its size, the gap in r²SCAN is typically 20 to 40% too narrow, by our tests, and can be under half the real one."]}, "run_times": {"this_property": ["Our DFT code, r²SCAN single point (12 atoms, 40 k-points): 6 s on 4 vCPUs (AMD EPYC).", "Our DFT code, HSE06 single point with band energies (12 atoms, 96 k-points, bands at 2 k-points): 2.2 min on 16 vCPUs (AMD EPYC).", "Our DFT code, r²SCAN single point with band energies (12 atoms, 96 k-points, bands at 4 k-points): 9 s on 4 vCPUs (AMD EPYC).", "Our DFT code, r²SCAN DFPT Γ-point phonons, permittivity and Born charges with their ground state (12 atoms, 180 k-points, 640-point k-mesh for the density and further k-points of its own for the field's response): 2.1 min on 16 vCPUs (AMD EPYC).", "pydefect, finite-size charge corrections, 8 runs: 2 s each on 4 vCPUs (Intel Xeon), summing to 16 s.", "Its runs, timed or not, include those on the perfect crystal, and any on an element, but not those behind its hull of competing phases."]}}